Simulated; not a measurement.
{"formula": "RbLiSe", "space_group": "P4/nmm", "property": "dielectric response", "method": {"name": "r²SCAN perturbation theory for the field, and r²SCAN+rVV10 finite displacements for the vibrations, at 0 K", "program": "dft", "known_error": "In our tests against measurements, in r²SCAN, electronic permittivities of main-group and closed-shell compounds were typically 4% too high (65 crystals), and static ones under 20 were 4% off (85, mostly measured at room temperature)."}, "notes": ["The indices and the reflectance, at normal incidence, hold well below the gap and above the vibrations, and the polarisability is by Clausius and Mossotti's relation. A single permittivity is a mean over directions, and the single index and the reflectance follow from the mean electronic permittivity. The principal indices are listed lowest first, and the birefringence is their spread.", "Tensors have x along a and y in the plane of a and b, and a Born tensor is that of the atom at its site's listed position, with a row for each direction of the field.", "The listed frequencies are harmonic, at Γ and transverse, with each degenerate set given once. Stability away from Γ wasn't calculated.", "The remaining notes are on the crystal's structure and ground state.", "The gap in r²SCAN+rVV10 is typically 20 to 30% too narrow, by our tests."], "caution": "The crystal's structure or ground state is in some doubt; see the notes after the results.", "values": {"static_permittivity": 7.64, "electronic_permittivity": 3.78, "ionic_permittivity": 3.86, "refractive_index": 1.94, "principal_refractive_indices": [1.913, 1.96, 1.96], "birefringence": 0.046, "reflectance_below_the_gap": 0.103, "electronic_polarisability_Å3_per_formula_unit": 8.95, "static_permittivity_tensor": [[7.77, 0, 0], [0, 7.77, 0], [0, 0, 7.36]], "electronic_permittivity_tensor": [[3.84, 0, 0], [0, 3.84, 0], [0, 0, 3.66]], "born_charges_e": [{"site": "Rb", "mean": 1.11, "tensor": [[1.07, 0, 0], [0, 1.07, 0], [0, 0, 1.18]]}, {"site": "Li", "mean": 0.92, "tensor": [[1.06, 0, 0], [0, 1.06, 0], [0, 0, 0.66]]}, {"site": "Se", "mean": -2.03, "tensor": [[-2.13, 0, 0], [0, -2.13, 0], [0, 0, -1.84]]}], "infrared_active_frequencies_cm-1": [97, 100, 264, 363], "permittivity_that_each_adds": [1.12, 1.42, 1.2, 0.11], "other_optical_frequencies_cm-1": [69, 87, 119, 125, 296, 308], "highest_polar_longitudinal_frequency_cm-1": 380}, "structure": {"origin_choice": 2, "cell": {"a": 4.577, "c": 7.442}, "sites": [["Rb", "2c", 0.25, 0.25, 0.3417], ["Li", "2a", 0.75, 0.25, 0], ["Se", "2c", 0.25, 0.25, 0.8187]], "relaxed_in": "r²SCAN+rVV10", "starting_structure": "a calculated one from the Materials Project"}, "ground_state": {"method": "r²SCAN+rVV10", "program": "dft", "energy_above_hull_meV_per_atom": 0, "magnetic_order": "none"}, "notes_on_the_results": {"notes": ["Of the 3.86 that the ions add to the mean permittivity, 1.42 comes from the vibration at 100 cm⁻¹ (kinetic energy 50% Rb and 47% Se), 1.20 from that at 264 cm⁻¹ (93% Li) and 1.12 from that at 97 cm⁻¹ (51% Se and 49% Rb). The polar vibrations' mean frequency, weighted by what each adds and taken over inverse squares, is 117 cm⁻¹.", "The lowest optical vibration's kinetic energy is 84% Rb and 16% Se, and the highest one's 96% Li.", "The structure's symmetry forbids piezoelectricity.", "The remaining notes are on the crystal's structure and ground state.", "Learned potentials relaxed some other structures of this formula and put them higher, and DFT didn't calculate them, so one may still be lower."]}, "run_times": {"this_property": ["r²SCAN+rVV10 finite-difference Γ-point phonons with their ground state (6 atoms, 75 k-points): 16 s on 16 vCPUs (AMD EPYC).", "r²SCAN DFPT permittivity and Born charges with their ground state (6 atoms, 75 k-points, further k-points of its own for the field's response): 15 s on 4 vCPUs (AMD EPYC).", "Together these used 5.3 vCPU-minutes."]}}